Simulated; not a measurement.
{"step": "N2O* → N2* + O*", "covered_by": "Cl*, 10 in the cell, or 8.9 a nm²", "face": "Mo(110)", "about": "Part of a network of reactions for the thermal atomic layer deposition of Mo on itself. The slab was cut from the crystal at rev-vdW-DF2's lattice (a = 3.149 Å), and is 6.7 Å thick, with its lowest 50% of atoms held. In rev-vdW-DF2's tests of this slab with Cl, CO and an adatom, a finer k-mesh than the energies' moved an energy of adsorption by up to 0.03 eV (1.5%), a wider cell (where the site was the same) by 0.02 eV (0.8%), and more held layers by 0.02 eV (0.9%), where the percentages are of those energies' mean size. ", "method": "Plane-wave PAW DFT in our DFT code. rev-vdW-DF2 made the structures and vibrations, from starts that learned potentials proposed, and r²SCAN+rVV10, optB88-vdW and RPBE are single points on those structures. optB88-vdW is close kin to rev-vdW-DF2, so their agreement shows little. RPBE has no dispersion, so it binds large fragments too weakly, to the slab and to each other. A star marks what is adsorbed. Energies are electronic, with no zero-point energy unless they say so. PET-MAD ran with D3 dispersion. The slab is Mo64, with its lowest 32 atoms held, in a cell of 1.12 nm² by 22.5 Å, with a dipole correction. Its k-mesh is 2×2 shifted for structures and 3×3 for energies, which are extrapolated from a Gaussian smearing of 0.2 eV. Each energy had a search for lower electronic states. rev-vdW-DF2's also tested for a magnet, and the other methods have spin only where it found one. In a bond or a structure the slab's atoms are marked (s) and the layer's (l), and z is from the slab's highest atom under the layer alone. Atoms count as bonded within 1.22 times the sum of their covalent radii plus 0.1 Å, and hollows of different stacking aren't told apart. Wavenumbers are with the slab held still, so by the reduced mass the stretch of a bond to one of its atoms is too low, by up to about half where that atom is much the lighter. The layer is held still too, so the stretch of a heavy atom's bond to one of its light atoms can be several times too low. The layer's copies are spectators, and whatever the equation names is added to them. Every structure has that same count, which stay whole on the slab but are arranged anew, and its energy is taken against the layer alone, as its own search arranged it, which needn't be the lowest way. What is added can squeeze the spectators into the rest of a small cell, which can cost more than on a wide face at this coverage. Only a metal atom that is added, bare or in a complex, may bond to spectators, and not if one of its ligands is their like. Any other bond to one counts as another species, and so as another step. Whether such a layer would form, or last at a process's temperature, isn't tested here. Each reactant and product is at its lowest found, in a cell of its own with the whole layer. But N2O* was sought by landing the free molecule, so a lower form may lie behind a barrier. A path may pass through such a form, and the values still count from the given one.", "the_layer_alone_in_rev-vdW-DF2": {"copies_by_their_bonds": {"Cl to 3 Mo": 10}}, "search": "The learned potential PET-MAD began 18 scans and 40 guesses with the bonds half made, tried tops in 80 further arrangements of the spectators, and refined the lowest. Another search began from a low pose of N2O* that DFT had relaxed, and DFT also tried pulling that apart. DFT tried only the lowest few paths, and a lower one may exist. Moves between sites, of the spectators too, are taken to be faster than the step.", "known_errors": ["Against 15 barriers of small molecules on Ru, Rh, Ir and NiAl, derived from measurements (three are those of functionals that match molecular beams, one of them RPBE), the mean absolute error was 0.41 eV (46% of the mean size) in rev-vdW-DF2, 0.50 (55%) in r²SCAN+rVV10, 0.35 (39%) in optB88-vdW and 0.16 (18%) in RPBE. On average rev-vdW-DF2 put the 7 from the gas 0.56 eV (77%) too low, the 5 splittings on the surface 0.29 eV (31%) too low and the 3 recombinations 0.28 eV (22%) too high. In rev-vdW-DF2, 29 differences between them of over 0.2 eV (0.87 on average) were 58% off, and 86% had the right sign. So rev-vdW-DF2 missed our pass mark (0.2 eV and 25%, with differences under 50% off and 85% right in sign). RPBE met it. Trends between faces are barely tested. No measured case had a halogen, a precursor or a large ligand, or was on Mo or a silicide.", "That check is of clean faces. Among spectators only two values were checked, water's binding among O on Ru and CO's barrier to burning among O on Rh (with 0.44 of a layer, against the measured 0.5), and the mean absolute error was 0.18 eV (20% of the mean size) in rev-vdW-DF2, 0.33 (37%) in r²SCAN+rVV10, 0.18 (21%) in optB88-vdW and 0.27 (30%) in RPBE. These are too few for a pass.", "A lower arrangement may exist. A fragment that is no step's reactant has seldom had such a start.", "Of 161 random states and tops on covered faces, a search twice as long from another seed found one lower by over 0.1 eV for 29 (18%), by 1.12 eV at most, and only a higher one for 25. It found one for 1 of the 2 that had none.", "In 14 random cases with no spin in the narrower cells, VASP's r²SCAN+rVV10 gave the saddles' heights over their two ends within 0.008 eV of this program's on average (1.0% of their mean size), and 0.04 eV at worst."], "outcome": "The top is a saddle that was converged on DFT's forces, with a negative curvature along its mode. DFT relaxations from its two sides gave the structures before and after it. Those could stop at 0.05 eV/Å, so either may be a shelf and no true minimum.", "top_above_the_reactants_eV": {"covered": {"rev-vdW-DF2": 0.45, "r²SCAN+rVV10": 0.46, "optB88-vdW": 0.43, "RPBE": 0.59, "range": "0.16 eV, 33% of their mean size (0.03 eV without RPBE)"}}, "top_above_the_free_molecule_eV": {"covered": {"rev-vdW-DF2": -0.59, "r²SCAN+rVV10": -0.79, "optB88-vdW": -0.54, "RPBE": 0.92, "range": "1.71 eV, 241% of their mean size (0.25 eV without RPBE)", "signs": "differ, but only by RPBE's"}}, "top_above_the_products_eV": {"covered": {"rev-vdW-DF2": 3.19, "r²SCAN+rVV10": 3.37, "optB88-vdW": 3.36, "RPBE": 3.9, "range": "0.71 eV, 21% of their mean size (0.18 eV without RPBE)"}}, "reaction_energy_eV": {"covered": {"rev-vdW-DF2": -2.74, "r²SCAN+rVV10": -2.91, "optB88-vdW": -2.93, "RPBE": -3.32, "range": "0.58 eV, 19% of their mean size (0.19 eV without RPBE)", "signs": "agree"}}, "entrance": {"about": "A rough estimate of what it costs to get through the layer. PET-MAD pressed the molecule through the layer onto the slab and lifted it off in several ways, and DFT relaxed only the highest point of the lowest one or two, with the height of its centre held and springs that keep its bonds from stretching far, which can raise it. A point whose layer then moved by over 0.8 Å is passed over, so the easiest way in may be lower. It lay 3.1 Å from the slab. That is no saddle, it includes any rearranging of the layer, and the factor has no entropy. The layer moved by up to 0.3 Å in that relaxation, so a point further in may lie higher.", "above_the_free_molecule_eV": {"rev-vdW-DF2": 0.46, "r²SCAN+rVV10": 0.38, "optB88-vdW": 0.46, "RPBE": 1.31, "range": "0.93 eV, 143% of their mean size (0.08 eV without RPBE)", "signs": "agree"}, "°C": [200, 300, 400], "log10_Boltzmann_factor": {"rev-vdW-DF2": [-4.9, -4.1, -3.5], "r²SCAN+rVV10": [-4.0, -3.3, -2.8], "optB88-vdW": [-4.9, -4.1, -3.5], "RPBE": [-13.9, -11.5, -9.8], "range": [9.9, 8.2, 7.0], "range_without_RPBE": [0.9, 0.8, 0.7]}}, "rates": {"about": "By transition-state theory, at kT/h over the highest in free energy of the top and the two sides, with no tunnelling, diffusion or count of equivalent paths. Where two fragments meet, a constant is per site, and is to be multiplied by both coverages. The adsorbate's atoms vibrate harmonically on a rigid slab, with imaginary modes and those under 50 cm⁻¹ raised to that, which understates the entropy of what is loosely bound. They leave out the layer's own vibrations and the entropy of its arrangements.", "°C": [200, 300, 400], "forward": {"rev-vdW-DF2_zero_point_change_to_the_top_eV": -0.05, "rev-vdW-DF2_prefactor_over_the_top_at_300_°C_per_s": "5.3e+12", "log10_rate_constant_per_s": {"rev-vdW-DF2": [8.4, 9.2, 9.7], "r²SCAN+rVV10": [8.3, 9.1, 9.7], "optB88-vdW": [8.6, 9.4, 9.9], "RPBE": [7.0, 8.0, 8.7], "range": [1.6, 1.4, 1.2], "range_without_RPBE": [0.3, 0.3, 0.2]}}, "backward": {"rev-vdW-DF2_zero_point_change_to_the_top_eV": 0.02, "rev-vdW-DF2_prefactor_over_the_top_at_300_°C_per_s": "3.3e+09", "log10_rate_constant_per_s": {"rev-vdW-DF2": [-24.6, -18.7, -14.6], "r²SCAN+rVV10": [-26.4, -20.2, -15.9], "optB88-vdW": [-26.4, -20.2, -15.9], "RPBE": [-32.1, -25.0, -19.9], "range": [7.5, 6.3, 5.3], "range_without_RPBE": [1.8, 1.5, 1.3]}}, "from_the_gas": {"about": "Of an ideal gas that is trapped at every collision, and then either leaves or takes this step, on 15 sites a nm². It assumes a free way to where the path begins, which may be a ready hole in the layer, so the real chance may be orders of magnitude lower, as by the entrance's factor.", "collisions_per_site_and_s_at_10_Pa": [12000.0, 11000.0, 10000.0], "log10_chance_per_collision_if_the_way_in_is_free": {"rev-vdW-DF2": [0.0, 0.0, -0.2], "r²SCAN+rVV10": [0.0, 0.0, 0.0], "optB88-vdW": [0.0, -0.1, -0.3], "RPBE": [-14.0, -12.2, -11.0], "range": [14.0, 12.2, 11.0], "range_without_RPBE": [0.0, 0.1, 0.3]}}}, "in_rev-vdW-DF2": {"apart": {"N2O*": "N to 3 Mo; N to 2 Mo", "N2*": "it lies clear of the slab", "O*": "O to 3 Mo"}, "along_the_path": {"before": {"eV_against_the_top_on_the_structures_mesh": -0.06, "parting_N2–O3_Å": 1.3, "bonded": "N to 3 Mo; O to 1 Mo"}, "top": {"eV_against_the_top_on_the_structures_mesh": 0.0, "parting_N2–O3_Å": 1.35, "bonded": "N to 3 Mo; O to 1 Mo"}, "after": {"eV_against_the_top_on_the_structures_mesh": -2.55, "parting_N2–O3_Å": 3.06, "bonded": "N to 2 Mo; O to 3 Mo"}}, "at_the_top": {"bonds_to_the_slab_Å": {"N1–Mo(s)": [2.04, 2.14, 2.16], "O3–Mo(s)": [2.18]}, "own_bonds_Å": {"N1–N2": 1.3, "N2–O3": 1.35}, "bader_charge_e": -1.31, "bader_charges_e": {"N1": -0.8, "N2": 0.14, "O3": -0.65}, "work_function_eV": {"the_layer_alone": 4.63, "with_it": 4.87}, "wavenumbers_cm-1": "99i 192 252 318 366 404 769 824 1112", "to_the_nearest_spectators_Å": ["O3–Cl(l) 2.76", "N2–Cl(l) 3.05", "N1–Cl(l) 3.09"], "structure_Å": "N1 0.00 0.00 0.97; N2 0.64 -0.25 2.08; O3 1.93 -0.50 1.77; Mo(s) -0.53 -1.60 -0.38; Mo(s) -1.42 1.04 -0.06; Mo(s) 1.38 0.98 -0.32; Mo(s) 2.35 -1.55 -0.09; Cl(l) 1.78 -3.25 1.67; Cl(l) 1.96 2.47 1.68; Cl(l) -2.98 0.20 1.76"}}, "notes": ["On the clean face's lowest proposed path DFT found no saddle, as it only falls towards the products, so there is no top to compare.", "N2* is bound differently on the clean face (N to 3 Mo (×2)), so the two faces' values are of unlike states.", "In RPBE the reactant lies above the free molecule at this structure, so barriers and rates from that state mean little there."], "doubts": ["Some of these results are doubtful; see the notes after them."], "notes_on_the_results": {"doubts": ["In rev-vdW-DF2 1 of 7 starts of N2O* didn't stay as they were. The lowest of those became NO* + N*, 1.31 eV below the given state, which may be short-lived."]}, "run_times": ["a search for a fragment's layers with the learned potential PET-MAD (80 atoms): 1,005 s on 16 vCPUs (AMD EPYC).", "anneals by molecular dynamics, and relaxations with a learned potential, and not DFT (74 atoms): 76 s on one shared H100.", "relaxations with a learned potential, and not DFT (74 atoms): 2 s on one shared H100.", "rev-vdW-DF2 relaxation of a slab in our DFT code, 5 runs (74 atoms): 46 to 260 s each on 16 vCPUs (AMD EPYC, Intel Xeon).", "rev-vdW-DF2 single point on a slab in our DFT code, with a search for lower electronic states, 3 runs (74 to 77 atoms): 24 to 458 s each on 16 vCPUs (AMD EPYC).", "a search for a fragment's poses with the learned potential PET-MAD (67 atoms): 565 s on 16 vCPUs (AMD EPYC).", "a search for a step's saddles with the learned potential PET-MAD, 3 runs (67 to 77 atoms): 961 to 2,297 s each on 16 vCPUs (AMD EPYC, Intel Xeon).", "a search for a fragment's poses among spectators with the learned potential PET-MAD (77 atoms): 882 s on 16 vCPUs (Intel Xeon).", "rev-vdW-DF2 search for a saddle and its ends in our DFT code, with the learned potential PET-MAD choosing the steps, 3 runs (77 atoms): 614 to 1,182 s each on 16 vCPUs (AMD EPYC, Intel Xeon).", "r²SCAN+rVV10 single point on a slab in our DFT code, with a search for lower electronic states, 2 runs (74 to 77 atoms): 142 to 264 s each on 16 vCPUs (AMD EPYC, Intel Xeon).", "optB88-vdW single point on a slab in our DFT code, with a search for lower electronic states, 2 runs (74 to 77 atoms): 40 to 78 s each on 16 vCPUs (AMD EPYC).", "RPBE single point on a slab in our DFT code, with a search for lower electronic states, 2 runs (74 to 77 atoms): 28 to 44 s each on 16 vCPUs (AMD EPYC).", "rev-vdW-DF2 force constants of an adsorbate by finite differences in our DFT code (77 atoms): 567 s on 16 vCPUs (AMD EPYC)."]}